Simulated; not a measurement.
{"formula": "NaInGa2Br8", "space_group": "P-3", "property": "band gap", "method": {"name": "HSE06, without phonons or spin–orbit coupling, but for the values that name the coupling", "program": "dft"}, "notes": ["HSE06's band edges were sought on its k-mesh, at points where the ground state's bands lie at or near their edges, and where its own levels pointed to a narrower gap. So a place that symmetry doesn't fix is usually taken from those bands, and is only rough.", "Coordinates of k are in the reciprocal axes of the conventional cell."], "structure": {"cell": {"a": 6.656, "c": 9.758}, "sites": [["Na", "1a", 0, 0, 0], ["In", "1b", 0, 0, 0.5], ["Ga", "2d", "1/3", "2/3", 0.2598], ["Br", "2d", "1/3", "2/3", 0.4983], ["Br", "6g", -0.0051, 0.3361, 0.1867]], "relaxed_in": "r²SCAN+rVV10", "starting_structure": "a calculated one from the Alexandria database"}, "values": {"band_gap_eV": 4.83, "gap_type": "indirect", "valence_top_at": "near k = (0.31, −0.02, 0.47)", "conduction_bottom_at": "Γ", "least_direct_gap_eV": 5.02, "least_direct_gap_at": "Γ", "band_gap_with_spin_orbit_eV": 4.78}, "ground_state": {"method": "r²SCAN+rVV10", "program": "dft", "energy_above_hull_meV_per_atom": 11, "band_gap_eV": 4.15, "magnetic_order": "none"}, "notes_on_the_results": {"notes": ["The gap with spin–orbit coupling is HSE06's, less the 0.05 eV that the coupling takes from the gap in r²SCAN on this structure."], "on_the_method": {"known_error": "In our tests on ten ionic halides to which it gave 4 to 6 eV, HSE06 was 1.1 to 2.6 eV narrower than the measured band gap."}}, "run_times": {"this_property": ["HSE06 single point with band energies (12 atoms, 18 k-points, bands at 5 k-points): 23 s on 16 vCPUs (Intel Xeon).", "r²SCAN single point, 2 runs (12 atoms): 10 s (24 k-points) and 20 s (150 k-points) on 4 vCPUs (Intel Xeon).", "r²SCAN single point with band energies, 3 runs (12 atoms, 24 k-points): from 10 s (bands at 15 k-points) to 20 s (bands at 39 k-points) on 4 vCPUs (Intel Xeon), summing to 44 s.", "r²SCAN+SOC single point with band energies (12 atoms, 24 k-points, with a search for the band edges over many further k-points): 13 s on 16 vCPUs (Intel Xeon).", "Together these used 15 vCPU-minutes.", "Of these, the runs added for a study of the band edges with spin–orbit coupling (methods run: r²SCAN, r²SCAN+SOC) used 8.4 vCPU-minutes.", "A calculation may also rest on runs that weren't added for it."]}}